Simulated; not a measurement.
{"formula": "BaGa2O4", "space_group": "Ama2", "property": "Seebeck coefficient against doping and temperature", "of": {"carriers": "holes"}, "method": {"name": "Boltzmann equation at a constant relaxation time, on r²SCAN's bands with spin–orbit coupling", "program": "The DFT code and BoltzTraP2 26.3.1", "known_error": "In our only tests with gaps over 1 eV in r²SCAN, on three oxides and TiCoSb, whose gaps reach 2.2 eV, it fell short of all 14 measured coefficients, typically by a third. Our checks add no k-points between the lines that a note describes, so a value can occasionally be off by several times what they show, above all where many bands cross near an edge, as in a supercell."}, "notes": ["Each mass is that of one parabolic band with as many holes and the same conductivity or Seebeck coefficient.", "The values without an axis are for grains of all orientations side by side.", "While one sign of carrier conducts, the coefficient depends on how the relaxation time changes with energy, and not on its length. The second set of values has scattering in proportion to the density of states, which in doped crystals missed measurements by more, nearly always falling short, and sometimes had the wrong sign.", "Doping only moves the Fermi level in the static crystal's bands, which is crude at 10²¹ per cm³. Phonon drag and polarons are left out, and whether the crystal can be so doped or so heated isn't calculated.", "The remaining notes are on the crystal's structure and ground state.", "The gap in r²SCAN is typically 20 to 30% too narrow, by our tests."], "caution": "Some of these results are doubtful; see the notes after them.", "structure": {"cell": {"a": 8.887, "b": 9.323, "c": 5.334}, "sites": [["Ba", "4b", 0.25, 0.0035, 0], ["Ga", "8c", 0.053, 0.3276, 0.0229], ["O", "4a", 0, 0, 0.6642], ["O", "4b", 0.25, 0.3007, 0.1188], ["O", "8c", 0.0398, 0.3248, 0.6795]], "relaxed_in": "r²SCAN", "starting_structure": "a calculated one from the Open Quantum Materials Database"}, "values": {"net_doping_per_cm3": [1e+18, 1e+19, 1e+20, 1e+21], "seebeck_coefficient_microvolt_per_K": {"300 K": [697, 500, 310, 150], "600 K": [805, 606, 409, 217], "900 K": [850, 652, 454, 258]}, "seebeck_coefficient_with_scattering_by_density_of_states_microvolt_per_K": {"300 K": [576, 379, 191, 47], "600 K": [715, 516, 320, 137], "900 K": [782, 584, 386, 194]}, "seebeck_coefficient_by_axis_microvolt_per_K": {"a": {"300 K": [706, 509, 318, 154], "600 K": [805, 607, 409, 215], "900 K": [842, 644, 446, 248]}, "b": {"300 K": [686, 489, 301, 149], "600 K": [806, 608, 410, 220], "900 K": [859, 660, 462, 267]}, "c": {"300 K": [687, 489, 297, 130], "600 K": [800, 601, 404, 215], "900 K": [864, 666, 468, 274]}}, "conductivity_over_relaxation_time_1e18_per_ohm_m_s": {"300 K": [0.0092, 0.091, 0.88, 7.0], "600 K": [0.0049, 0.049, 0.48, 4.3], "900 K": [0.0034, 0.034, 0.33, 3.1]}, "conductivity_over_relaxation_time_by_axis_1e18_per_ohm_m_s": {"a": {"300 K": [0.015, 0.15, 1.4, 12], "600 K": [0.0082, 0.082, 0.81, 7.4], "900 K": [0.0055, 0.055, 0.55, 5.1]}, "b": {"300 K": [0.0095, 0.094, 0.89, 6.8], "600 K": [0.0049, 0.049, 0.48, 4.3], "900 K": [0.0034, 0.034, 0.34, 3.2]}, "c": {"300 K": [0.0033, 0.033, 0.32, 2.4], "600 K": [0.0016, 0.016, 0.16, 1.4], "900 K": [0.0011, 0.011, 0.11, 1.0]}}, "fermi_level_below_the_valence_band_top_eV": {"300 K": [-0.13, -0.07, -0.01, 0.06], "600 K": [-0.36, -0.24, -0.12, 0.0], "900 K": [-0.61, -0.43, -0.25, -0.07]}, "conductivity_mass_in_electron_masses": {"300 K": [3.1, 3.1, 3.2, 4.0], "600 K": [5.7, 5.7, 5.8, 6.5], "900 K": [8.4, 8.4, 8.4, 9.0]}, "seebeck_mass_in_electron_masses": {"300 K": [4.8, 4.9, 5.1, 6.1], "600 K": [5.6, 5.6, 5.6, 5.5], "900 K": [5.3, 5.3, 5.3, 5.2]}, "highest_power_factor_over_relaxation_time_1e10_W_per_m_K2_s": {"300 K": 16, "600 K": 20, "900 K": 21}, "doping_at_that_power_factor_per_cm3": {"300 K": 1e+21, "600 K": 1e+21, "900 K": 1e+21}, "seebeck_coefficient_at_that_power_factor_microvolt_per_K": {"300 K": 152, "600 K": 217, "900 K": 258}, "gap_of_these_bands_eV": 3.71}, "ground_state": {"method": "r²SCAN", "program": "dft", "energy_above_hull_meV_per_atom": 11, "magnetic_order": "none"}, "notes_on_the_results": {"notes": ["The bands have a gap of 3.71 eV, against a gap of 3.72 eV without spin–orbit coupling.", "Within 0.3 eV of their top, the valence bands have maxima at Γ (one valley), at Γ (one valley, 0.05 eV lower), at the zone-boundary point k = (0.5, 0.5, 0.5) (2 valleys, in one spin–orbit branch, 0.10 eV lower), at a point near k = (0.5, 0.64, 0) (2 valleys, in one spin–orbit branch, 0.16 eV lower) and further off at other points. Here k is in the reciprocal axes of the conventional cell. Valleys with a barrier of under 15 meV between them count as one. Where the coupling parts the spins, a valley that is named for a point may lie beside it. Where two bands cross, the interpolation can make the crossing look like a valley.", "The sums count the calculated bands' states within 1.2 eV of the band edges, with BoltzTraP2's limit on the Fermi function's argument (fd._FD_XMAX) set to 60. For the second set, our script finds the mean squared velocity at each energy in bins of 0.005 meV, on up to eight randomly shifted k-meshes.", "BoltzTraP2 interpolated the bands from 337 k-points that symmetry leaves distinct, and misses further points near the edges by about 1 meV. The crystal's lattice planes lie up to 8.9 Å apart, so each k-point near a band edge was put on a line of 12 across the zone, at right angles to those planes. As a check, the sums were repeated with lines of half as many, and with a Fourier series that is smoother from one line to the next, each time with other random shifts. That changes the given tables of Seebeck coefficients and conductivities by 2% or less, with a coefficient's size taken as at least 86 μV/K and at most 500.", "The highest power factor is sought among the dopings of 10¹⁷ to 10²¹ per cm³ that give the coefficient the carriers' own sign, and leave the Fermi level within 0.5 eV of the gap. At 600 and 900 K it is still rising at one of those limits.", "The remaining notes are on the crystal's structure and ground state.", "The crystal lies 11 meV per atom above another structure of this formula, one built by analogy with a form of BaFe₂O₄, in space group Cmc2_1."]}, "run_times": {"this_property": ["r²SCAN+SOC single point with band energies, 3 runs (14 atoms, 48 k-points): from 12 s (bands at 29 k-points) to 21 s (bands at 80 k-points) on 16 vCPUs (AMD EPYC), summing to 49 s.", "r²SCAN+SOC single point with band energies (14 atoms, 48 k-points, bands at 222 k-points): 3.3 min on 16 vCPUs (Intel Xeon).", "BoltzTraP2, band interpolation and Boltzmann transport, 3 runs (14 atoms, 28 bands): from 36 s (337 irreducible k-points) to 40 s (224 irreducible k-points) on 4 vCPUs (AMD EPYC), summing to 1.9 min.", "BoltzTraP2, band interpolation and search for valleys (14 atoms, 28 bands, 121 irreducible k-points): 4 s on 4 vCPUs (AMD EPYC).", "Together these used 74 vCPU-minutes."]}}